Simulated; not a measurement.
{"formula": "C12H20Ca2CuN6O22", "space_group": "P-1", "property": "band gap", "method": {"name": "HSE06, without phonons or spin–orbit coupling", "program": "dft", "known_error": "In our tests on nine magnetic oxides of copper, HSE06's gap was always wider than the measured one, by 1.4 eV on average."}, "notes": ["The least direct gap is taken within one spin.", "HSE06's band edges were sought on its k-mesh, at points where the ground state's bands lie at or near their edges, and where its own levels pointed to a narrower gap. So a place that symmetry doesn't fix is usually taken from those bands, and is only rough.", "Excitations within a partly filled d shell can absorb light far below this gap.", "Coordinates of k are in the reciprocal axes of the conventional cell.", "The remaining notes are on the crystal's structure and ground state.", "r²SCAN binds monovalent Cu in oxides too weakly against divalent Cu and the metal, by about 0.1 eV for each Cu atom in our test against measurement. So it makes Cu₂O unstable against CuO and Cu, though the real one is stable.", "r²SCAN+rVV10 can choose the wrong magnetic order, or give one to a crystal that really has none."], "caution": "The crystal's structure or ground state is in some doubt; see the notes after the results.", "structure": {"cell": {"a": 7.348, "b": 8.453, "c": 9.927, "alpha": 94.49, "beta": 104.45, "gamma": 96.96}, "sites": [["Ca", "2i", 0.2999, 0.3245, 0.4998], ["Cu", "1a", 0, 0, 0], ["C", "2i", 0.1082, 0.8538, 0.2403], ["C", "2i", 0.1646, 0.7558, 0.1298], ["C", "2i", 0.206, 0.744, 0.9076], ["C", "2i", 0.2328, 0.611, 0.1481], ["C", "2i", 0.2496, 0.5275, 0.2789], ["C", "2i", 0.2771, 0.5992, 0.9278], ["O", "2i", 0.0005, 0.165, 0.4252], ["O", "2i", 0.0227, 0.972, 0.1978], ["O", "2i", 0.1123, 0.4278, 0.2841], ["O", "2i", 0.1489, 0.819, 0.3611], ["O", "2i", 0.2106, 0.5533, 0.6006], ["O", "2i", 0.3015, 0.1982, 0.0686], ["O", "2i", 0.2946, 0.2618, 0.7458], ["O", "2i", 0.3955, 0.0874, 0.6222], ["O", "2i", 0.4068, 0.5513, 0.369], ["O", "2i", 0.4263, 0.0673, 0.8439], ["O", "2i", 0.4655, 0.2006, 0.3489], ["N", "2i", 0.1461, 0.8178, 0.0074], ["N", "2i", 0.2848, 0.5313, 0.0447], ["N", "2i", 0.3717, 0.1386, 0.7395], ["H", "2i", -0.0098, 0.0767, 0.353], ["H", "2i", 0.0688, 0.8663, 0.5064], ["H", "2i", 0.0958, 0.5799, 0.6223], ["H", "2i", 0.1935, 0.797, 0.8107], ["H", "2i", 0.2948, 0.653, 0.6052], ["H", "2i", 0.2958, 0.3113, 0.0529], ["H", "2i", 0.3215, 0.5356, 0.8453], ["H", "2i", 0.3559, 0.1548, -0.0043], ["H", "2i", 0.4134, 0.1937, 0.2466], ["H", "2i", 0.5088, 0.0969, 0.3656]], "relaxed_in": "r²SCAN+rVV10", "starting_structure": "a measured one from the Crystallography Open Database"}, "values": {"band_gap_eV": 3.94, "gap_type": "indirect, but nearly direct", "valence_top_at": "near k = (0.33, 0.33, −0.33)", "conduction_bottom_at": "Γ", "least_direct_gap_eV": 3.97, "least_direct_gap_at": "zone-boundary point k = (0, 0, 0.5)", "sizes_of_the_largest_moments_within_atomic_spheres_μB": {"Cu": 0.75}}, "ground_state": {"method": "r²SCAN+rVV10", "program": "dft", "energy_above_hull_meV_per_atom": 253, "band_gap_eV": 1.88, "magnetic_order": "ferromagnetic", "kind_of_order_is_decided_in_this_method": false}, "notes_on_the_results": {"notes": ["Both edges belong to the majority spin.", "The remaining notes are on the crystal's structure and ground state.", "Its volume ends 7% smaller than in the measured structure from which it began. The calculation leaves out thermal and zero-point expansion.", "The magnetic order is undecided, since the lowest states are too close to rank with confidence. The spins lie 7.3 Å or more apart and hardly couple, so they would be paramagnetic at all but the lowest temperatures."]}, "run_times": {"this_property": ["HSE06 single point with band energies (63 atoms, 18 k-points, bands at 7 k-points, spin-polarised): 82 s on 32 vCPUs (AMD EPYC)."]}}